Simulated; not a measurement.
{"formula": "U2Ni21B6", "space_group": "Fm-3m", "property": "relaxed structure and formation energy", "method": {"name": "r²SCAN", "program": "dft", "known_error": "On compounds of Pa to Cm in our tests, with or without rVV10, it missed over 50 measured formation enthalpies by 0.07 to 0.08 eV per atom and 147 volumes by 2.2% on average. Its competing phases and elements may have used any of our builds. Put on one zero, their energies agreed within 0.13 meV per atom in nine of ten, but about one magnetic run in fifty ended in another state."}, "notes": ["A learned potential took the relaxation's first steps, and DFT finished it. No distortion of lower symmetry was looked for, except any that an order of spins or orbitals brings, so the crystal may be unstable against one.", "The values with spin–orbit coupling rest on a further run, with no atom moved and the spins started along c. All the others leave it out. With Pa to Cm we haven't tested the coupling's effect on the formation energy against measurement, and it can differ much between functionals and between programs.", "The hull is built from a list of measured and predicted phases of these elements, in the same method. Most of those were relaxed by a learned potential and then loosely by DFT, which in a few left the potential's cell as it was.", "In our tests the cohesive energies of 22 transition metals missed by 0.4 eV per atom on average, and a compound carries its elements' errors in proportion.", "In our tests the cohesive energies of Th to Cm missed by up to 1 eV per atom.", "The states at the Fermi level are averaged over about 0.1 eV.", "A label such as Ni1 counts that element's sites, in the structure's order.", "Our list of phases has no other structure of this formula, so none was compared.", "A partly filled 5f shell has several states in r²SCAN, and a calculation can end in one that is up to 0.1 eV per atom above the lowest, with another gap and another ranking of the magnetic orders. In our tests, r²SCAN's volumes for metals with moments on uranium ran from 4% too small to 7% too large.", "The moments on uranium are the spins alone, without the orbital moment, which opposes the spin and is usually as large or larger. The real moments on uranium, and their order, may be quite different, and in many such metals they vanish.", "Uranium has no stable isotope, so this crystal is radioactive.", "DFT can miss strong correlation in the 5f bands of uranium, so the real states at the Fermi level may be quite different."], "caution": "Some of these results are doubtful; see the notes after them.", "structure": {"cell": {"a": 10.548}, "sites": [["U", "8c", 0.25, 0.25, 0.25], ["Ni", "4a", 0, 0, 0], ["Ni", "32f", 0.3852, 0.3852, 0.3852], ["Ni", "48h", 0, 0.1702, 0.1702], ["B", "24e", 0.2655, 0, 0]], "relaxed_in": "r²SCAN", "before_relaxation": {"source": "a measured one from the Crystallography Open Database", "space_group": "Fm-3m", "cell": {"a": 10.647}, "sites": [["U", "8c", 0.25, 0.25, 0.25], ["Ni", "4a", 0, 0, 0], ["Ni", "32f", 0.385, 0.385, 0.385], ["Ni", "48h", 0, 0.165, 0.165], ["B", "24e", 0.275, 0, 0]]}}, "values": {"formation_energy_eV_per_atom": -0.301, "energy_above_hull_meV_per_atom": 0, "cohesive_energy_eV_per_atom": 5.33, "band_gap_eV": 0.0, "states_at_fermi_level_per_eV_per_atom": 0.77, "unenhanced_sommerfeld_coefficient_mJ_per_K2_per_mol_of_atoms": 1.82, "density_g_per_cm3": 10.04, "volume_Å3_per_atom": 10.12, "magnetic_order": "ferromagnetic", "kind_of_order_is_decided_in_this_method": false, "net_moment_μB_per_formula_unit": 0.74, "formation_energy_with_spin_orbit_eV_per_atom": -0.321, "band_gap_with_spin_orbit_eV": 0.0, "dimensions_of_bonding": 3, "is_polar": false, "nearest_neighbours_Å": {"Ni–B": 2.06, "Ni–Ni": 2.38, "U–Ni": 2.47}, "neighbours": {"U": "16 Ni (4 at 2.47 and 12 at 2.89 Å)", "Ni1": "12 Ni at 2.54 Å and 6 B at 2.80 Å", "Ni2": "3 B at 2.13 Å, 9 Ni (3 at 2.42 and 6 at 2.64 Å) and 1 U at 2.47 Å", "Ni3": "2 B at 2.06 Å (148° apart), 10 Ni (1 at 2.38, 5 at 2.54 and 4 at 2.64 Å) and 2 U at 2.89 Å", "B": "9 Ni (4 at 2.06, 4 at 2.13 and 1 at 2.80 Å)"}, "lowest_mixture_of_other_formulas": [{"formula": "UNi12B6", "space_group": "R-3m", "share_of_atoms": 0.417, "formation_energy_eV_per_atom": -0.344, "structure_is_from": "Alexandria"}, {"formula": "Ni3B", "space_group": "Pnma", "share_of_atoms": 0.301, "formation_energy_eV_per_atom": -0.241, "structure_is_from": "the Materials Project"}, {"formula": "UNi5", "space_group": "P6/mmm", "share_of_atoms": 0.282, "formation_energy_eV_per_atom": -0.218, "structure_is_by_analogy": true}], "energy_above_that_mixture_meV_per_atom": -23}, "measured": ["Measured at an unlisted temperature: a = 10.647 Å (Izvestiya Akademii Nauk SSSR, Neorganicheskie Materialy 1, 1017, 1965; COD 1511630). The relaxed volume is 2.8% smaller. In the measured cell, the relaxed fractional coordinates put every atom within 0.11 Å of its measured place. One Ni atom's 12 nearest Ni in the measured crystal lie at a mean of 2.48 Å, and in the relaxed one the same atoms lie at a mean of 2.54 Å. Either the calculation or the measurement may be at fault, since published coordinates are often much less sure than the cell.", "Measured: volume 10.40 Å³/atom (diffraction)."], "notes_on_the_results": {"notes": ["The formation energy is relative to α-U, ferromagnetic fcc Ni and α-rhombohedral B.", "The relaxed crystal is itself among the listed phases, one from the Materials Project, and the Materials Project or the COD lists a sample in its space group.", "The magnetic order is undecided, since the lowest states are too close to rank with confidence. DFT often gives a metal weak moments that the real one lacks, so this one's may not be real.", "Its states at the Fermi level have no value with spin–orbit coupling, since the ground state and the further runs with it and without it don't all have the same net moment, which may or may not be the coupling's doing.", "The moments vanish in a run with spin–orbit coupling, so the magnetic order that is given may exist only without it."]}, "run_times": {"relaxation_and_ground_state": ["The learned potential PET-OMat, first guess at the structure, which DFT may not use (29 atoms): 9 s on 4 vCPUs (Intel Xeon).", "r²SCAN single point, 3 runs (29 atoms): from 15 s (6×6×6 k-mesh, light settings) to 47 s (7×7×7 k-mesh, spin-polarised) on 4 vCPUs, summing to 84 s.", "r²SCAN single point, 8 runs: from 8 s (29 atoms, 6×6×6 k-mesh, spin-polarised, light settings) to 3.3 min (58 atoms, 108 k-points, spin-polarised, light settings) on 16 vCPUs, summing to 7.1 min.", "r²SCAN relaxation (29 atoms, 5×5×5 k-mesh, spin-polarised, 5 steps): 3.2 min on 16 vCPUs (Intel Xeon).", "r²SCAN single point, 2 runs (58 atoms, 108 k-points, spin-polarised, light settings): 19 to 20 min each on 16 vCPUs (Intel Xeon).", "r²SCAN single point with band energies (29 atoms, 8×8×8 k-mesh, bands at 47 k-points, spin-polarised): 2.2 min on 4 vCPUs (Intel Xeon 6975P-C).", "r²SCAN single point with density of states (29 atoms, 4×4×4 k-mesh, 8×8×8 k-mesh for the density of states, spin-polarised): 68 s on 4 vCPUs (Intel Xeon Platinum 8488C).", "r²SCAN+SOC single point with density of states, 2 runs (29 atoms, 4×4×4 k-mesh, 8×8×8 k-mesh for the density of states): 2.0 to 2.1 min each on 16 vCPUs (Intel Xeon).", "Together these used 15 vCPU-hours."]}}